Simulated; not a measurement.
{"formula": "CeP2O6F2", "space_group": "P-3m1", "property": "Bader charges", "method": {"name": "r²SCAN+rVV10, with Bader's analysis of the density", "program": "our DFT code", "known_error": "In our tests on over 100 crystals, our DFT code's and VASP's mean charges of an element differed by 0.01 e in the median, and by about 0.3 e at most, in perchlorates, where our DFT code's match a calculation with all the electrons."}, "notes": ["A Bader charge is not an oxidation state: in a salt it's usually smaller, and in an alloy it also counts how the atoms share the space.", "Our own script averages the atoms' charges, and gives any maximum of the density on a bond between two like atoms of a non-metal or metalloid to those atoms.", "The remaining notes are on the crystal's structure and ground state.", "The gap in r²SCAN+rVV10 is typically 20 to 30% too narrow, by our tests."], "caution": "The crystal's structure or ground state is in some doubt; see the notes after the results.", "structure": {"cell": {"a": 5.784, "c": 5.218}, "sites": [["Ce", "1a", 0, 0, 0], ["P", "2d", "1/3", "2/3", 0.3077], ["O", "6i", 0.1875, 0.8125, 0.2318], ["F", "2d", "1/3", "2/3", 0.6057]], "relaxed_in": "r²SCAN+rVV10", "starting_structure": "a calculated one, made by putting other elements into a structure from the Materials Project or the Crystallography Open Database and relaxing it with the learned potential PET-OMat"}, "values": {"mean_charges_e": {"Ce": 2.63, "P": 3.91, "O": -1.46, "F": -0.84}, "mean_basin_volumes_Å3": {"Ce": 16.1, "P": 2.8, "O": 16.8, "F": 14.5}}, "ground_state": {"method": "r²SCAN+rVV10", "program": "our DFT code", "energy_above_hull_meV_per_atom": 0, "magnetic_order": "none"}, "notes_on_the_results": {"notes": ["The remaining notes are on the crystal's structure and ground state.", "The crystal's relaxation moved far from the starting structure."]}, "run_times": {"this_property": ["Our DFT code, r²SCAN+rVV10 single point with Bader charges (11 atoms, 336 k-points): 17 s on 4 vCPUs (AMD EPYC)."]}}